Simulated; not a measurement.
{"formula": "K3Bi3SnO8", "space_group": "R-3m", "property": "relaxed structure and formation energy", "method": {"name": "r²SCAN", "program": "dft", "known_error": "On oxides and halides in our tests, it missed measured formation enthalpies by 0.07 eV per atom and volumes by 1% on average. Its competing phases and elements may have used any of our builds. Put on one zero, their energies agreed within 0.13 meV per atom in nine of ten, but about one magnetic run in fifty ended in another state."}, "notes": ["A learned potential took the relaxation's first steps, and DFT finished it. No distortion of lower symmetry was looked for, except any that an order of spins or orbitals brings, so the crystal may be unstable against one.", "The values with spin–orbit coupling rest on a further run, with no atom moved. All the others leave it out. In our tests on four compounds of Pb, formation energies lay 0.12 eV per atom below measured enthalpies on average without the coupling, and 0.03 below with it.", "The hull is built from a list of measured and predicted phases of these elements, in the same method. Most of those were relaxed by a learned potential and then loosely by DFT, which in a few left the potential's cell as it was.", "Without spin–orbit coupling, which lowers free atoms of Tl, Pb, Bi and Po, the cohesive energy is too high.", "A label such as O1 counts that element's sites, in the structure's order.", "The formation energy is relative to bcc K, rhombohedral Bi, grey Sn and O₂ molecules.", "Our list of phases has no other structure of this formula, so none was compared.", "The gap in r²SCAN is typically 20 to 30% too narrow, by our tests.", "With spin–orbit coupling a gap in r²SCAN is usually too narrow, so it needn't be nearer the real one than the gap without."], "values": {"formation_energy_eV_per_atom": -1.476, "energy_above_hull_meV_per_atom": 103, "cohesive_energy_eV_per_atom": 3.83, "band_gap_eV": 1.65, "gap_is_direct": false, "least_direct_gap_eV": 2.09, "density_g_per_cm3": 6.16, "volume_Å3_per_atom": 17.8, "magnetic_order": "none", "formation_energy_with_spin_orbit_eV_per_atom": -1.379, "band_gap_with_spin_orbit_eV": 1.36, "least_direct_gap_with_spin_orbit_eV": 1.8, "dimensions_of_bonding": 3, "is_polar": false, "nearest_neighbours_Å": {"Sn–O": 2.11, "Bi–O": 2.39, "K–O": 2.76}, "neighbours": {"K": "6 O (2 at 2.76 and 4 at 2.78 Å)", "Bi": "6 O (2 at 2.39 and 4 at 2.43 Å) [BiO₆ octahedron, angles 73 to 107°]", "Sn": "6 O at 2.11 Å [SnO₆ octahedron, angles 86 to 94°]", "O1": "3 Bi at 2.39 Å and 3 K at 2.76 Å", "O2": "1 Sn at 2.11 Å, 2 Bi at 2.43 Å and 2 K at 2.78 Å"}, "shortest_distances_of_other_pairs_Å": {"K–K": 3.5, "Bi–Bi": 3.5, "Bi–Sn": 3.5, "K–Bi": 3.74, "K–Sn": 3.74}, "lowest_mixture_of_other_formulas": [{"formula": "KBiO2", "space_group": "C2/c", "share_of_atoms": 0.693, "formation_energy_eV_per_atom": -1.496, "structure_is_from": "the Materials Project"}, {"formula": "K2Sn3O7", "space_group": "Pnma", "share_of_atoms": 0.16, "formation_energy_eV_per_atom": -1.886, "structure_is_from": "the Materials Project"}, {"formula": "Bi2Sn2O7", "space_group": "Cc", "share_of_atoms": 0.147, "formation_energy_eV_per_atom": -1.634, "structure_is_from": "OQMD"}], "energy_above_that_mixture_meV_per_atom": 103}, "structure": {"cell": {"a": 7, "c": 18.871}, "sites": [["K", "9d", 0.5, 0, 0.5], ["Bi", "9e", 0.5, 0, 0], ["Sn", "3a", 0, 0, 0], ["O", "6c", 0, 0, 0.266], ["O", "18h", 0.1472, 0.8528, 0.0599]], "relaxed_in": "r²SCAN", "before_relaxation": {"source": "a calculated one from the Alexandria database", "space_group": "R-3m", "cell": {"a": 7.062, "c": 19.15}, "sites": [["K", "9d", 0.5, 0, 0.5], ["Bi", "9e", 0.5, 0, 0], ["Sn", "3a", 0, 0, 0], ["O", "6c", 0, 0, 0.2661], ["O", "18h", 0.1482, 0.8518, 0.0601]]}}, "notes_on_the_results": {"notes": ["Through its 6 O, Bi shares edges with 4 Bi and 2 Sn. Through its 6 O, Sn shares edges with 6 Bi. That count leaves out K.", "No moments survive from a start with parallel spins.", "The band gap is indirect, from the zone-boundary point k = (0.5, 0, 0.5) to the zone-boundary point k = (0, 0, 1.5). The least direct gap lies at the zone-boundary point k = (0, 0, 1.5). Here k is in the reciprocal axes of the conventional cell."]}, "run_times": {"relaxation_and_ground_state": ["The learned potential PET-MAD, first guess at the structure, which DFT may not use (15 atoms): 23 s on 4 vCPUs (Intel Xeon).", "r²SCAN single point, 3 runs (15 atoms): from 4 s (3×3×3 k-mesh) to 6 s (162 k-points) on 4 vCPUs (AMD EPYC), summing to 16 s.", "r²SCAN relaxation (15 atoms, 50 k-points, 4 steps): 10 s on 4 vCPUs (Intel Xeon).", "r²SCAN single point with band energies, 2 runs (15 atoms, 50 k-points): 7 s (bands at 8 k-points) and 11 s (bands at 33 k-points) on 4 vCPUs (Intel Xeon).", "r²SCAN+SOC single point with band energies, 2 runs (15 atoms, 3×3×3 k-mesh): 6 s (bands at 10 k-points) and 12 s (with a search for the band edges over many further k-points) on 16 vCPUs (Intel Xeon).", "Together these used 9.3 vCPU-minutes."]}}